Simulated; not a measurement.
{"formula": "K2Te2", "space_group": "P6_3/mmc", "property": "large polarons", "method": {"name": "r²SCAN+rVV10, by Fröhlich's model and Feynman's solution of it, from the band masses, the Born charges and the vibrations at Γ, with the response to a field in r²SCAN", "program": "dft", "known_error": "In our tests on six simple semiconductors and halides, the electrons' coupling lay within 20% of the value that follows from measurements in five (listed by Devreese, arXiv:cond-mat/0004497) and was half of it in CuCl (whose measured phonon we took from memory), and holes, edges of d or f bands and compounds of Pb, Bi or Po weren't tested."}, "notes": ["Spin–orbit coupling is left out. Where an edge is made of the levels of Te, other than s levels, it can change that carrier's mass severalfold, and the other values change with the mass.", "Masses are in electron masses, at the polar phonons' energy from each band edge, and α is the Fröhlich coupling. The model leaves out short-range forces, which can trap a carrier whatever its α.", "The remaining notes are on the crystal's structure and ground state.", "A real form can lie above another if it is made at high pressure or temperature. DFT can also misrank two forms, as r²SCAN puts rutile above anatase, and hcp Co above bcc.", "Without spin–orbit coupling, a narrow gap in r²SCAN+rVV10 of a compound of Sb, Te, Hg or Tl can be too wide as well as too narrow.", "With spin–orbit coupling a gap in r²SCAN+rVV10 is usually too narrow, so it needn't be nearer the real one than the gap without."], "caution": "Some of these results are doubtful; see the notes after them.", "values": {"electron_frohlich_coupling": 1.3, "electron_polaron_binding_meV": 21, "electron_polaron_mass_m_e": 0.51, "hole_frohlich_coupling": 1.94, "hole_polaron_binding_meV": 31, "hole_polaron_mass_m_e": 1.6, "mean_longitudinal_polar_phonon_meV": 16}, "structure": {"cell": {"a": 5.557, "c": 12.147}, "sites": [["K", "2a", 0, 0, 0], ["K", "2c", "1/3", "2/3", 0.25], ["Te", "4f", "1/3", "2/3", 0.6342]], "relaxed_in": "r²SCAN+rVV10", "starting_structure": "a calculated one from the Materials Project"}, "ground_state": {"method": "r²SCAN+rVV10", "program": "dft", "energy_above_hull_meV_per_atom": 17, "magnetic_order": "none"}, "notes_on_the_results": {"notes": ["ε∞ is 4.64 and ε₀ is 6.77, and 1/ε∞ − 1/ε₀, as a mean over directions, is 0.0681. The longitudinal polar modes that screen most lie between 11 and 19 meV.", "Electrons, at Γ: the conductivity mass is 0.41, and α uses ⟨√m⟩² = 0.41. Summed over the polar modes, α is 1.30, and with a mean phonon of 16 meV the length √(ħ/2mω) is 24.3 Å. The polaron is bound by 20.7 meV, and its mass is 0.51.", "Holes, at Γ: the conductivity mass is 1.1, and α uses ⟨√m⟩² = 0.92, over 2 bands. Summed over the polar modes, α is 1.94, and with a mean phonon of 16 meV the length √(ħ/2mω) is 16.2 Å. The polaron is bound by 31.4 meV, and its mass is 1.6. With the band's anisotropy, the coupling is taken to add to the polaron's mass as α = 2.17 would in a round band. The bands' mixing, which is left out, would make the polaron heavier. By direction and band, the masses run from about 0.37 to 2.6 or more, so one mass stands for them only roughly.", "With so narrow a calculated gap, ε∞ and a light band's mass can be far off, and the polarons' values with them.", "The remaining notes are on the crystal's structure and ground state.", "The crystal lies 17 meV per atom above another structure of this formula, one built by analogy with a form of RbTe, in space group Pbam."]}, "run_times": {"this_property": ["r²SCAN+rVV10 finite-difference Γ-point phonons with their ground state (8 atoms, 108 k-points): 43 s on 16 vCPUs (Intel Xeon).", "r²SCAN DFPT permittivity and Born charges with their ground state (8 atoms, 108 k-points, further k-points of its own for the field's response): 17 s on 16 vCPUs (AMD EPYC).", "r²SCAN+rVV10 single point with band energies (8 atoms, 108 k-points, bands at 42 k-points): 34 s on 4 vCPUs (Intel Xeon).", "Together these used 18 vCPU-minutes."]}}